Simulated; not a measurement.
{"formula": "Sc3Ni4Zn", "space_group": "R-3m", "property": "orbital make-up of the electronic states", "method": {"name": "r²SCAN, with Löwdin's projections of the states", "program": "our DFT code", "known_error": "In our tests on 61 crystals, our DFT code and VASP agreed within 0.05 eV on a centre and 1 point on a share nine times in ten, but another choice of orbitals often changes a share by 10 to 60% of itself, and typically moves a centre by 0.1 eV, or by 0.3 for an early metal's d and 0.7 for a metal's p."}, "notes": ["Our DFT code projects the states on free atoms' orbitals, made orthogonal by Löwdin's method, and our own script averages over energy, so counts and shares are approximate.", "A shell's centre is the mean energy of the middle 80% of its filled states, over all its element's atoms, and its marks are the means around their 10% and 90% points. Its count includes its share of the bonds, so a formally empty shell has one too.", "In our tests against measurement (in arXiv:1505.05245 and arXiv:2007.11150), r²SCAN put the d states of Zn and Cd 1.6 to 3.2 eV too high.", "Energies are from the Fermi level, and states are counted down to −12 eV, or −17 for Sc 3d and Zn 3d. A shell may have gaps between its marks, so its centre is a mean and needn't be a level. Weight in a distant band can pull a mark far out, and the centre too.", "Densities of states are of both spins, and are converged to about 5%, except beside narrow peaks and in dips. Those at the Fermi level are averaged over about 0.1 eV, so beside a steep edge they take in its tail.", "The rest of the states lies in shells that aren't named, such as most elements' outer s, or in no orbital, as between the atoms. Most metals' empty p shells aren't projected on, so their neighbours' counts and shares take in part of that weight.", "The d shell of Sc is wide enough to take in part of the neighbours' states, so its weight in the filled states and at the Fermi level can be too high."], "values": {"filled_shells": {"Sc 3d": {"electrons_per_atom": 2.0, "centre_eV": -2.25, "lower_mark_eV": -4.0, "upper_mark_eV": -0.4}, "Ni 3d": {"electrons_per_atom": 8.9, "centre_eV": -2.03, "lower_mark_eV": -2.9, "upper_mark_eV": -1.2}, "Zn 3d": {"electrons_per_atom": 10.0, "centre_eV": -7.13, "lower_mark_eV": -7.2, "upper_mark_eV": -7.1}}, "states_at_the_fermi_level_per_eV_per_atom": 0.66, "mean_states_per_eV_per_atom_in_ranges_from_the_fermi_level": {"−1.5 to 0 eV": 0.73, "−0.3 to 0 eV": 0.7, "0 to 0.3 eV": 0.63, "0 to 1.5 eV": 0.68}, "shares_at_the_fermi_level_percent": {"Ni 3d": 38, "Sc 3d": 33, "the rest": 28}, "states_at_the_fermi_level_per_eV_per_atom_of_its_element": {"Sc 3d": 0.59, "Ni 3d": 0.5, "Zn 3d": 0.01}}, "structure": {"cell": {"a": 4.345, "c": 21.277}, "sites": [["Sc", "3a", 0, 0, 0], ["Sc", "6c", 0, 0, 0.2437], ["Ni", "6c", 0, 0, 0.1235], ["Ni", "6c", 0, 0, 0.3763], ["Zn", "3b", 0, 0, 0.5]], "relaxed_in": "r²SCAN", "starting_structure": "a calculated one from the Alexandria database"}, "ground_state": {"method": "r²SCAN", "program": "our DFT code", "energy_above_hull_meV_per_atom": 82, "magnetic_order": "none"}, "notes_on_the_results": {"notes": ["Within 1.5 eV of the Fermi level the density of states, per eV and atom and averaged over about 0.1 eV, is highest (2.36) at the lower end of that range. Within 1.5 eV of the Fermi level it is lowest (0.34) at −0.70 eV."]}, "run_times": {"this_property": ["Our DFT code, r²SCAN single point with density of states (8 atoms, 10×10×10 k-mesh, 18×18×18 k-mesh for the density of states): 15 s on 16 vCPUs (AMD EPYC)."]}}